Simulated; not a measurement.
{"formula": "Nb2AuAl", "space_group": "P4/mmm", "property": "electric field gradients and quadrupole couplings", "method": {"name": "r²SCAN", "program": "dft", "known_error": "These runs use's own PAW data, which differ from the ground state's."}, "notes": ["The gradients are for atoms at rest. Vzz is the tensor's principal value of largest size. A coupling is the size of eQVzz/h, for the isotope's tabulated quadrupole moment Q (Stone, IAEA, INDC(NDS)-0833, 2021).", "Spin–orbit coupling is left out, which can move the gradients at and beside Au. In our tests it moved some heavy elements' by next to nothing, and Bi's in Bi₂Se₃ by over half."], "caution": "Some of these results are doubtful; see the notes after them.", "values": {"sites": {"Nb": {"Vzz_1e21_V_per_m2": -1.27, "asymmetry": 0.59, "isotope": "93Nb", "quadrupole_coupling_size_MHz": 9.86, "highest_NQR_line_MHz": 1.6}, "Au": {"Vzz_1e21_V_per_m2": -23.3, "asymmetry": 0.0, "Vzz_axis": "along c", "isotope": "197Au", "quadrupole_coupling_size_MHz": 308, "highest_NQR_line_MHz": 154}, "Al": {"Vzz_1e21_V_per_m2": -2.76, "asymmetry": 0.0, "isotope": "27Al", "quadrupole_coupling_size_MHz": 9.78, "highest_NQR_line_MHz": 2.93}}}, "structure": {"cell": {"a": 3.9, "c": 4.449}, "sites": [["Nb", "2e", 0, 0.5, 0.5], ["Au", "1a", 0, 0, 0], ["Al", "1c", 0.5, 0.5, 0]], "relaxed_in": "r²SCAN", "starting_structure": "a calculated one from the Alexandria database"}, "ground_state": {"method": "r²SCAN", "program": "dft", "energy_above_hull_meV_per_atom": 34, "magnetic_order": "none"}, "notes_on_the_results": {"notes": ["By Löwdin's projections in the DFT code, Au's d orbitals hold 9.47 electrons, and dxy + dx²−y² − (dxz + dyz)/2 − dz² is +0.02, with z along the axis of Vzz. These counts move charge from anions to cations, so they compare only between sites with like neighbours, and to about 0.03 electron. A positive imbalance makes Vzz more positive, but uneven p orbitals, which aren't counted, often outweigh it.", "The gradient at Au is less sure than the known error says. Those of linear gold(I) were 11 to 38% too small, and those of square-planar gold(III) up to 1.9 mm/s off, most of all where the measured one is near zero.", "At Nb and Al, a coarser mesh of k-points may change the gradient by up to a quarter, or by 0.04 × 10²¹ V/m² where it is small.", "The remaining notes are on the crystal's structure and ground state.", "The crystal lies 34 meV per atom above another structure of this formula, one built by analogy with a form of V₂AuAl, in space group I4/mmm."]}, "run_times": {"this_property": ["r²SCAN single point with electric field gradients (4 atoms, 14,400 k-points): 98 s on 4 vCPUs (Intel Xeon).", "r²SCAN single point with electric field gradients on a coarser k-mesh as a check (4 atoms, 5,832 k-points): 19 s on 4 vCPUs (Intel Xeon).", "r²SCAN single point (4 atoms, 3,136 k-points): 19 s on 4 vCPUs (AMD EPYC).", "Together these used 9.1 vCPU-minutes."]}}